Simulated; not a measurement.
{"formula": "Mg2(O2)F5", "space_group": "Cmmm", "property": "orbital make-up of the electronic states", "method": {"name": "r²SCAN, with Löwdin's projections of the states", "program": "our DFT code", "known_error": "In our tests on 61 crystals, our DFT code and VASP agreed within 0.05 eV on a centre and 1 point on a share nine times in ten, but another choice of orbitals often changes a share by 10 to 60% of itself, and typically moves a centre by 0.1 eV, or by 0.3 for an early metal's d and 0.7 for a metal's p."}, "notes": ["Our DFT code projects the states on free atoms' orbitals, made orthogonal by Löwdin's method, and our own script averages over energy, so counts and shares are approximate.", "A shell's centre is the mean energy of the middle 80% of its filled states, over all its element's atoms, and its marks are the means around their 10% and 90% points. Its count includes its share of the bonds, so a formally empty shell has one too.", "What a shell has below the lowest energy that is counted, as in the 2s bands of N, O and F, is left out, so its count can be short.", "Energies are from the valence-band top, and states are counted down to −12 eV. A shell may have gaps between its marks, so its centre is a mean and needn't be a level. Weight in a distant band can pull a mark far out, and the centre too.", "The shares of the highest filled and the lowest empty state are means over any states that are degenerate with them. Those within 0.3 eV can differ, since a flatter band nearby can outweigh that state.", "The rest of the states lies in shells that aren't named, such as most elements' outer s, or in no orbital, as between the atoms. Most metals' empty p shells aren't projected on, so their neighbours' counts and shares take in part of that weight.", "The remaining notes are on the crystal's structure and ground state.", "r²SCAN can choose the wrong magnetic order, or give one to a crystal that really has none."], "caution": "The crystal's structure or ground state is in some doubt; see the notes after the results.", "structure": {"cell": {"a": 3.917, "b": 12.561, "c": 4.015}, "sites": [["Mg", "4i", 0, 0.1541, 0], ["O", "4j", 0, 0.4545, 0.5], ["F", "2a", 0, 0, 0], ["F", "4i", 0, 0.3164, 0], ["F", "4j", 0, 0.145, 0.5]], "relaxed_in": "r²SCAN", "starting_structure": "a calculated one from the Alexandria database"}, "values": {"filled_shells": {"O 2p": {"electrons_per_atom": 3.4, "centre_eV": -6.66, "lower_mark_eV": -8.7, "upper_mark_eV": -0.6}, "F 2p": {"electrons_per_atom": 5.8, "centre_eV": -1.5, "lower_mark_eV": -3.0, "upper_mark_eV": -0.5}}, "shares_within_0.3_eV_of_the_valence_band_top_percent": {"F 2p": 73, "O 2p": 26}, "shares_within_0.3_eV_of_the_conduction_band_bottom_percent": {"O 2p": 74, "F 2p": 26, "the rest": 1}, "shares_of_the_highest_filled_state_percent": {"F 2p": 99}, "shares_of_the_lowest_empty_state_percent": {"O 2p": 79, "F 2p": 20, "the rest": 1}, "other_spins_edge_below_the_valence_band_top_eV": 0.05, "other_spins_edge_above_the_conduction_band_bottom_eV": 0.71, "top_and_bottom_have_opposite_spins": false}, "ground_state": {"method": "r²SCAN", "program": "our DFT code", "energy_above_hull_meV_per_atom": 50, "magnetic_order": "ferromagnetic", "kind_of_order_is_decided_in_this_method": false}, "notes_on_the_results": {"notes": ["The remaining notes are on the crystal's structure and ground state.", "The crystal's relaxation began in space group C2/m with 9 atoms in the primitive cell, and ended within 0.03 Å of the higher symmetry of space group Cmmm.", "The magnetic order is undecided, since the lowest states are too close to rank with confidence.", "Where a spin is spread over several atoms, as here, the gap in r²SCAN was typically about half of HSE06's in our tests."]}, "run_times": {"this_property": ["Our DFT code, r²SCAN single point with density of states (9 atoms, 448 k-points, 3,150-point k-mesh for the density of states, spin-polarised): 35 s on 16 vCPUs (AMD EPYC)."]}}